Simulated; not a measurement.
{"formula": "ScIr3B4", "space_group": "P6_3/m", "property": "plasma frequency and Fermi velocity", "method": {"name": "r²SCAN", "program": "The DFT code and BoltzTraP2 26.3.1", "known_error": "In our tests on 28 metals, its plasma frequencies missed the measured ones by 13% in the median and were mostly too high, most of all in the magnets Fe and FeSn, at 1.7 and 2.6 times the measured."}, "notes": ["BoltzTraP2 interpolated the bands from 2646 irreducible k-points. The sums over the Fermi surface are at 300 K, without spin–orbit coupling. The plasma frequency is Drude's, unscreened. All electrons are taken to have one mean free path λ, which isn't calculated. Correlations that make electrons heavier are left out."], "structure": {"cell": {"a": 7.58, "c": 3.457}, "sites": [["Sc", "2c", "1/3", "2/3", 0.25], ["Ir", "6h", 0.3295, 0.0766, 0.25], ["B", "2b", 0, 0, 0], ["B", "6h", 0.4516, 0.4014, 0.25]], "relaxed_in": "r²SCAN", "starting_structure": "a measured one from the Crystallography Open Database"}, "values": {"plasma_frequency_eV": 2.0, "rms_fermi_velocity_1e5_m_per_s": 4.08, "resistivity_times_mean_free_path_1e-16_ohm_m2": 53.9, "lowest_plasma_frequency_eV": 1.81, "highest_plasma_frequency_eV": 2.32, "resistivity_times_mean_free_path_along_best_axis_1e-16_ohm_m2": 43.5, "resistivity_times_mean_free_path_along_worst_axis_1e-16_ohm_m2": 61.2}, "ground_state": {"method": "r²SCAN", "program": "dft", "energy_above_hull_meV_per_atom": 0, "magnetic_order": "none"}, "notes_on_the_results": {"notes": ["The plasma frequency is 1.81 eV in the ab plane and 2.32 along c, with a root mean square of 2.00.", "The resistivity times λ is 61.2 × 10⁻¹⁶ Ω m² in the ab plane and 43.5 along c, with a harmonic mean of 53.9."]}, "run_times": {"this_property": ["r²SCAN single point with band energies, 10 runs (16 atoms, 297 k-points): from 8 s (bands at 64 k-points) to 33 s (bands at 980 k-points) on 16 vCPUs (AMD EPYC), summing to 2.8 min.", "BoltzTraP2, band interpolation and Boltzmann transport, 5 runs (16 atoms, 4 bands): from 2 s (140 irreducible k-points) to 45 s (2,646 irreducible k-points) on 4 vCPUs (AMD EPYC), summing to 59 s.", "Together these used 49 vCPU-minutes."]}}